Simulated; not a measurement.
{"material": "amorphous SiO₂/largely crystalline HfO₂ with an oxide layer of 50% Al and 50% Ta", "family": "dipole layers between amorphous silica and largely crystalline hafnia", "design": {"dopant": "Ta", "codopant": "Al", "share": 50}, "added_cations_1e14_per_cm2": {"Al": 3.63, "Ta": 3.63}, "method": "Learned potentials made this structure. NEP89 quenched the two films, and PET-MAD relaxed them, and then, with every mass set to 25 u, melted the middle of the stack at 5000 K, held it at 3200 K for 4.5 ps, cooled it to 1400 K in 9 ps and then to 100 K, and relaxed it. r²SCAN at 500 eV (PAW, Γ point, dipole correction) then relaxed it for up to 12 steps, towards 0.12 eV/Å. Atoms tagged 0 stayed where the potentials put them, and those tagged 2 moved as one body. The undoped stacks' and crystalline oxides' values were calculated beforehand in the DFT code, with the same PAW files. A threshold shift is the vacuum step of a blank, which is the same stack with a layer of HfO₂, less this stack's.", "check_against_measurements": "This method missed its check: for six elements, differences between mean shifts were 0.32 V off, where 0.25 was allowed and predicting no change gives 0.44. That supports a large change's direction, and not its size. The other quantities are unchecked. Measured with Al alone, in other stacks: +40 mV for each 10¹⁴/cm² (Suarez-Segovia et al., IEEE Electron Device Letters), and +0.12 V for 0.56 nm of its oxide (Zheng et al., IEEE Transactions on Electron Devices, 2022).", "limits": "There is no silicon channel, gate metal or fixed charge, and the layer was put at the interface by hand. The potentials have no explicit long-range electrostatics. PET-MAD's energies favour large dipoles more than r²SCAN's do, so it probably exaggerates differences between layers. The slab's free faces can set its gap. The melt's height is fixed by an assumed volume for each oxide, which the added thickness mostly repeats.", "note": "This is one small glass. Its step scatters from glass to glass by 0.6 to 1.2 V, depending on the layer, so only the mean of many is a prediction. A state's shares are as the DFT code divides it among the atoms, and another division would give other shares.", "zero_of_the_shifts": "The blank only adds HfO₂ to HfO₂, which should shift nothing, yet its vacuum step lies 0.26 ± 0.05 V from that of the stack with no layer, for an unknown cause. So the zero of these shifts is unsure by about that much, and those from the blank were mostly more negative than the measured ones.", "threshold_shift_of_all_cells_V": {"mean": 0.101, "standard_error": 0.066, "cells": 125, "mean_from_the_stack_with_no_layer": 0.368}, "r2SCAN": {"vacuum_step_hafnia_less_silica_eV": -1.707, "slab_gap_eV": 3.814, "highest_filled_state_shares": {"Si": 0.0, "O": 0.95, "Hf": 0.05, "Ta": 0.0, "Al": 0.0}, "lowest_empty_state_shares": {"Si": 0.01, "O": 0.37, "Hf": 0.05, "Ta": 0.56, "Al": 0.01}, "threshold_shift_V": -0.598, "largest_force_left_eV_per_angstrom": 0.092, "dopants": {"Al": {"effective_coordination_number": 4.37, "oxygen_bond_angstrom": 1.805, "share_of_its_oxygens_on_Si": 0.5, "share_of_its_oxygens_on_Hf": 0.31}, "Ta": {"effective_coordination_number": 5.62, "oxygen_bond_angstrom": 1.968, "share_of_its_oxygens_on_Si": 0.43, "share_of_its_oxygens_on_Hf": 0.43}}, "Si_O_Si_bridges": 39, "oxygens_on_one_Si": 18, "O_O_bonds": 0}, "structure_from_the_learned_potentials": {"cell_angstrom": [10.5, 10.5, 29.0], "elements": "Si O Si Si Si O O Si O O Si O O O O O Si O Si O O O O Si O Si Si O O O O Si O O O Si Si Si O O O Si Si Si Si O Si O O O O O O Si O O Si O O O O O O O O O Si O O Si O O Hf Hf O O O O Hf O Hf O O O O O O O Hf O O O O Hf Hf O O O Hf Hf O O Hf Hf O O O Hf O O O O O O O Hf Hf O Hf O O O O O O O O Hf O Hf O Hf Hf O O Hf O Hf O Hf O Hf Hf O Ta O O Al O O Al Ta O Al Al Ta O O O O O O O O O O O Ta", "tags": "000101000001100001110101011000110100001110110110101011000011010011101011212221211122111211212222122122212211221122212211112211121211211221221111111111111111111111111111", "positions_angstrom": [[4.517, 4.554, 6.118], [3.075, 4.313, 6.811], [4.161, 9.939, 6.135], [6.945, 8.901, 12.238], [8.043, 7.101, 6.2], [3.322, 9.234, 11.432], [4.951, 3.144, 5.461], [3.866, 0.668, 8.616], [1.1, 3.578, 8.478], [8.564, 9.489, 8.566], [5.426, 1.963, 6.478], [9.996, 0.273, 10.498], [10.407, 2.015, 12.657], [9.339, 2.092, 8.206], [1.422, 2.11, 6.37], [8.844, 5.83, 5.604], [1.598, 0.598, 6.951], [5.902, 9.925, 12.818], [3.369, 0.359, 11.5], [7.789, 9.689, 11.11], [9.036, 8.365, 6.262], [6.015, 4.937, 11.83], [6.899, 2.22, 7.044], [6.607, 4.036, 13.026], [2.257, 0.732, 8.43], [5.525, 6.311, 11.152], [9.029, 9.519, 10.12], [7.51, 6.721, 7.698], [4.508, 1.939, 7.832], [8.569, 0.456, 6.309], [9.958, 5.72, 11.359], [0.066, 7.196, 11.502], [5.689, 4.797, 7.225], [2.583, 5.185, 15.317], [2.621, 10.382, 5.916], [6.006, 6.187, 7.997], [9.541, 4.578, 6.32], [8.461, 1.982, 6.825], [4.061, 6.68, 11.743], [5.623, 6.082, 9.554], [9.814, 8.152, 10.459], [9.264, 9.726, 7.099], [6.588, 5.898, 15.579], [2.306, 6.414, 16.305], [1.624, 3.633, 6.925], [1.876, 0.948, 11.225], [0.395, 0.714, 11.743], [5.227, 0.574, 5.663], [6.457, 7.557, 11.508], [0.638, 4.596, 6.06], [2.45, 8.073, 13.552], [5.017, 7.252, 7.276], [0.379, 10.223, 13.071], [2.921, 7.788, 11.991], [9.304, 4.631, 7.953], [4.519, 5.859, 5.127], [5.155, 7.275, 5.65], [0.322, 10.137, 7.144], [7.834, 8.342, 13.479], [3.84, 1.004, 12.879], [6.736, 7.377, 5.266], [2.14, 5.611, 17.776], [4.384, 8.617, 5.228], [4.37, 9.854, 7.774], [10.407, 7.638, 13.065], [9.851, 3.3, 10.408], [8.08, 8.291, 15.045], [8.979, 3.137, 5.803], [6.392, 4.795, 14.44], [10.008, 3.449, 8.838], [4.248, 0.739, 10.174], [8.25, 4.045, 12.908], [3.701, 2.935, 22.353], [2.122, 6.776, 19.655], [8.944, 1.524, 21.868], [3.703, 1.563, 23.827], [1.954, 4.053, 22.051], [3.657, 0.18, 20.265], [0.202, 2.938, 22.348], [9.24, 1.131, 15.189], [5.144, 1.351, 19.728], [3.616, 1.464, 18.143], [5.449, 1.524, 21.867], [3.699, 6.822, 23.798], [3.539, 2.825, 20.171], [0.036, 7.978, 20.236], [7.21, 2.306, 20.048], [1.956, 9.309, 22.039], [5.504, 6.836, 19.728], [7.07, 2.466, 16.709], [7.201, 4.383, 23.872], [8.896, 5.325, 18.01], [3.698, 4.38, 23.873], [0.204, 8.193, 22.319], [5.449, 5.531, 23.437], [8.95, 4.05, 22.056], [8.949, 0.093, 18.2], [3.707, 9.619, 23.857], [8.954, 0.268, 23.445], [0.144, 9.21, 18.611], [5.449, 4.051, 22.061], [0.203, 4.383, 23.866], [7.204, 8.189, 22.323], [3.5, 3.838, 18.301], [0.2, 6.823, 23.791], [5.447, 6.778, 21.845], [5.378, 3.098, 18.355], [8.875, 6.661, 19.696], [5.458, 9.307, 22.042], [1.954, 6.782, 21.841], [0.266, 0.138, 20.102], [5.465, 7.936, 18.088], [7.198, 1.565, 23.829], [0.206, 9.62, 23.857], [0.203, 1.564, 23.818], [9.16, 1.444, 19.776], [3.705, 8.19, 22.321], [7.198, 6.823, 23.8], [7.303, 3.932, 18.311], [3.755, 7.829, 20.283], [7.061, 5.356, 19.753], [1.705, 2.887, 17.96], [8.945, 6.779, 21.842], [7.208, 9.62, 23.863], [3.951, 5.446, 19.419], [0.324, 5.508, 19.736], [0.254, 2.715, 20.161], [1.953, 5.531, 23.43], [9.459, 7.672, 17.909], [7.199, 2.936, 22.354], [7.176, 9.257, 15.999], [7.982, 0.632, 16.505], [8.951, 5.53, 23.432], [1.806, 8.211, 18.38], [7.297, 7.892, 20.196], [5.456, 0.268, 23.446], [1.957, 1.526, 21.866], [0.128, 4.096, 18.371], [8.954, 9.308, 22.04], [1.957, 0.269, 23.443], [1.338, 0.348, 17.864], [2.048, 1.217, 19.757], [5.004, 8.67, 16.423], [5.966, 0.438, 17.991], [0.817, 8.622, 14.402], [9.582, 8.836, 15.305], [6.371, 5.227, 17.002], [1.203, 4.149, 15.096], [1.293, 2.346, 15.203], [3.732, 2.807, 16.19], [5.506, 1.006, 13.402], [2.335, 1.173, 16.5], [0.025, 4.724, 16.322], [0.234, 1.137, 14.338], [9.694, 6.354, 16.653], [9.914, 4.015, 12.179], [5.804, 7.247, 15.228], [6.151, 2.538, 12.947], [6.006, 0.934, 15.126], [1.347, 10.359, 15.286], [8.203, 6.65, 15.558], [3.352, 7.614, 16.243], [1.641, 7.214, 11.184], [3.876, 0.074, 16.133], [0.839, 7.148, 15.856], [9.074, 2.814, 18.269], [0.628, 4.438, 13.488], [5.236, 1.705, 16.683]]}, "structure_after_r2SCAN": {"cell_angstrom": [10.5, 10.5, 29.0], "elements": "Si O Si Si Si O O Si O O Si O O O O O Si O Si O O O O Si O Si Si O O O O Si O O O Si Si Si O O O Si Si Si Si O Si O O O O O O Si O O Si O O O O O O O O O Si O O Si O O Hf Hf O O O O Hf O Hf O O O O O O O Hf O O O O Hf Hf O O O Hf Hf O O Hf Hf O O O Hf O O O O O O O Hf Hf O Hf O O O O O O O O Hf O Hf O Hf Hf O O Hf O Hf O Hf O Hf Hf O Ta O O Al O O Al Ta O Al Al Ta O O O O O O O O O O O Ta", "tags": "000101000001100001110101011000110100001110110110101011000011010011101011212221211122111211212222122122212211221122212211112211121211211221221111111111111111111111111111", "positions_angstrom": [[4.517, 4.554, 6.118], [3.075, 4.313, 6.811], [4.161, 9.939, 6.135], [6.886, 8.925, 12.229], [8.043, 7.101, 6.2], [3.332, 9.201, 11.42], [4.951, 3.144, 5.461], [3.866, 0.668, 8.616], [1.1, 3.578, 8.478], [8.564, 9.489, 8.566], [5.426, 1.963, 6.478], [9.961, 0.26, 10.509], [10.427, 2.006, 12.647], [9.339, 2.092, 8.206], [1.422, 2.11, 6.37], [8.844, 5.83, 5.604], [1.598, 0.598, 6.951], [5.898, 9.959, 12.881], [3.354, 0.326, 11.486], [7.721, 9.723, 11.1], [9.036, 8.365, 6.262], [6.015, 5.005, 11.865], [6.899, 2.22, 7.044], [6.567, 4.045, 13.027], [2.257, 0.732, 8.43], [5.467, 6.327, 11.136], [8.974, 9.526, 10.129], [7.51, 6.721, 7.698], [4.508, 1.939, 7.832], [8.569, 0.456, 6.309], [9.892, 5.713, 11.381], [-0.006, 7.194, 11.514], [5.689, 4.797, 7.225], [2.538, 5.199, 15.326], [2.621, 10.382, 5.916], [6.006, 6.187, 7.997], [9.541, 4.578, 6.32], [8.461, 1.982, 6.825], [3.969, 6.625, 11.686], [5.621, 6.065, 9.55], [9.704, 8.137, 10.492], [9.264, 9.726, 7.099], [6.548, 5.904, 15.577], [2.254, 6.442, 16.293], [1.624, 3.633, 6.925], [1.858, 0.892, 11.189], [0.384, 0.698, 11.733], [5.227, 0.574, 5.663], [6.311, 7.638, 11.476], [0.638, 4.596, 6.06], [2.411, 8.042, 13.525], [5.017, 7.252, 7.276], [0.369, 10.21, 13.064], [2.866, 7.766, 11.958], [9.304, 4.631, 7.953], [4.519, 5.859, 5.127], [5.155, 7.275, 5.65], [0.322, 10.137, 7.144], [7.785, 8.292, 13.433], [3.786, 0.964, 12.882], [6.736, 7.377, 5.266], [2.091, 5.669, 17.77], [4.384, 8.617, 5.228], [4.37, 9.854, 7.774], [10.364, 7.636, 13.076], [9.87, 3.296, 10.41], [8.051, 8.294, 15.001], [8.979, 3.137, 5.803], [6.395, 4.774, 14.46], [10.008, 3.449, 8.838], [4.248, 0.724, 10.177], [8.205, 3.968, 12.89], [3.66, 2.995, 22.338], [2.097, 6.835, 19.634], [8.903, 1.584, 21.853], [3.662, 1.622, 23.812], [1.912, 4.113, 22.036], [3.607, 0.223, 20.271], [0.161, 2.998, 22.334], [9.23, 1.145, 15.154], [5.095, 1.376, 19.729], [3.575, 1.496, 18.139], [5.408, 1.584, 21.852], [3.657, 6.882, 23.783], [3.503, 2.871, 20.152], [-0.039, 8.054, 20.215], [7.171, 2.357, 20.036], [1.915, 9.369, 22.024], [5.464, 6.885, 19.71], [7.078, 2.463, 16.741], [7.16, 4.443, 23.857], [8.864, 5.361, 18.017], [3.656, 4.44, 23.858], [0.163, 8.253, 22.304], [5.408, 5.591, 23.422], [8.908, 4.11, 22.042], [8.906, 0.146, 18.164], [3.666, 9.679, 23.842], [8.913, 0.328, 23.43], [0.091, 9.26, 18.585], [5.408, 4.11, 22.046], [0.162, 4.443, 23.851], [7.163, 8.249, 22.308], [3.482, 3.874, 18.288], [0.159, 6.882, 23.776], [5.406, 6.838, 21.83], [5.348, 3.121, 18.337], [8.828, 6.724, 19.681], [5.417, 9.367, 22.027], [1.912, 6.842, 21.826], [0.221, 0.187, 20.086], [5.423, 7.94, 18.03], [7.157, 1.625, 23.814], [0.164, 9.68, 23.842], [0.162, 1.624, 23.803], [9.122, 1.479, 19.756], [3.664, 8.25, 22.306], [7.157, 6.883, 23.785], [7.274, 3.954, 18.324], [3.722, 7.878, 20.259], [7.02, 5.407, 19.744], [1.678, 2.945, 17.927], [8.904, 6.839, 21.827], [7.167, 9.68, 23.848], [3.924, 5.494, 19.387], [0.291, 5.573, 19.741], [0.231, 2.76, 20.147], [1.912, 5.591, 23.415], [9.423, 7.708, 17.879], [7.157, 2.996, 22.339], [7.123, 9.259, 15.934], [7.954, 0.635, 16.439], [8.91, 5.59, 23.417], [1.757, 8.262, 18.367], [7.253, 7.958, 20.171], [5.415, 0.328, 23.431], [1.916, 1.586, 21.851], [0.105, 4.144, 18.39], [8.912, 9.368, 22.025], [1.915, 0.328, 23.428], [1.306, 0.391, 17.852], [2.003, 1.262, 19.753], [4.961, 8.678, 16.375], [5.911, 0.453, 17.997], [0.801, 8.62, 14.395], [9.538, 8.872, 15.266], [6.335, 5.236, 17.003], [1.16, 4.161, 15.102], [1.271, 2.361, 15.2], [3.72, 2.834, 16.188], [5.444, 1.032, 13.419], [2.318, 1.207, 16.497], [-0.018, 4.744, 16.318], [0.238, 1.132, 14.325], [9.646, 6.367, 16.648], [9.88, 3.998, 12.183], [5.728, 7.225, 15.205], [6.022, 2.577, 12.926], [6.011, 0.989, 15.124], [1.334, 10.369, 15.275], [8.154, 6.667, 15.548], [3.279, 7.66, 16.216], [1.56, 7.25, 11.152], [3.866, 0.113, 16.115], [0.78, 7.161, 15.846], [9.057, 2.872, 18.289], [0.578, 4.441, 13.498], [5.223, 1.733, 16.698]]}, "run_times": ["melt and quench of 2 cells with the learned potential PET-MAD, 64 runs (168 atoms): 2,241 to 5,120 s each on 4 vCPUs (AMD EPYC, Intel Xeon).", "r²SCAN relaxation, 128 runs (168 atoms): 85 to 1,260 s each on 16 vCPUs (AMD EPYC, Intel Xeon).", "HSE06 single point, 3 runs (168 atoms): 426 to 1,190 s each on 16 vCPUs (AMD EPYC, Intel Xeon)."]}